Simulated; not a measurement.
{"formula": "Ca2Rh5InGe2", "space_group": "P4/mbm", "property": "optical response and colour of a metal", "method": {"name": "r²SCAN", "program": "dft", "known_error": "In our tests on 21 metals, its reflectance near 633 nm missed the measured one by 4 percentage points in the median, but by 19 to 28 in copper, TiN and AuAl₂, and in an earlier test by 38 in VN."}, "notes": ["The spectrum is that of independent particles, without local fields or spin–orbit coupling. The free electrons' damping isn't calculated, but taken as 0.1 eV. The transitions between bands are smeared by 0.1 eV, and their lifetimes, which would smooth peaks and dips, are left out.", "A reflectance is a flat surface's at normal incidence, and the colour is that of its mirror reflection in daylight. They and ε are means over polarisations. The film is free-standing and has that mean ε, and the sunlight is AM1.5G. The sphere is far smaller than the wavelength, and a value for a range is a mean over photon energy.", "The lowest plasmon is taken as the first energy at which ε₁ rises through zero with an ε₂ under 2, or under 5 if that zero is sharp. The strongest peak of energy loss can lie far higher. Over 8 eV ε₁ often grazes zero, so the plasmon can be many eV wide, and another zero could have counted. Its energy hasn't been tested against measurement."], "structure": {"cell": {"a": 9.942, "c": 3.46}, "sites": [["Ca", "4g", 0.1734, 0.6734, 0], ["Rh", "2c", 0, 0.5, 0.5], ["Rh", "8j", 0.0685, 0.2115, 0.5], ["In", "2a", 0, 0, 0], ["Ge", "4g", 0.3748, 0.8748, 0]], "relaxed_in": "r²SCAN", "starting_structure": "a calculated one from the Alexandria database"}, "values": {"unscreened_plasma_energy_of_free_electrons_eV": 3.53, "least_unscreened_plasma_energy_over_polarisations_eV": 2.39, "polarisation_of_plasmon_and_onset": "along c", "lowest_plasmon_eV": 12.5, "interband_onset_eV": null, "reflectance_percent": {"450 nm": 45, "550 nm": 55, "633 nm": 58, "650 nm": 58}, "permittivity_at_633_nm": {"ε1": -4.4, "ε2": 19}, "interband_ε2": {"0.5 eV": 48, "0.75 eV": 30, "1 eV": 27, "1.25 eV": 24, "1.5 eV": 19, "2 eV": 18, "3 eV": 9.1, "5 eV": 8.1}, "plasmonic_quality_−ε1/ε2_at_633_nm": 0.23, "colour_CIELAB": {"L*": 78, "a*": 0, "b*": 9, "C*": 9}, "sunlight_absorbed_by_an_opaque_piece_percent": 45, "daylight_through_a_10_nm_film_percent": 30, "width_of_hyperbolic_range_eV": 0.0, "absorption_of_a_small_sphere_in_water_um2_per_um3": {"400 to 700 nm": 21, "700 to 1350 nm": 5.6}, "mean_interband_ε2_from_800_to_2500_nm": 28}, "ground_state": {"method": "r²SCAN", "program": "dft", "energy_above_hull_meV_per_atom": 0, "magnetic_order": "none"}, "notes_on_the_results": {"notes": ["The free electrons' plasma energy is 3.53 eV (2.4 across c and 5.1 along c). The plasmon is given for light polarised along c, where the crystal conducts best. That polarisation's ε₁ first rises through zero at 1.59 eV, but with an ε₂ of 16 that is too damped to count as a plasmon. The lowest zero that is sharp, or has little loss, is the plasmon at 12.50 eV.", "Up to 8 eV, the mean ε₂ of the transitions between bands has a local peak of 9.5 at 4.1 eV. For light polarised along c, the ε₂ of the transitions between bands is already over 1 at 0.3 eV, the lowest energy that is looked at, so no onset is given. A clear window, in which it stays under 1 just above the plasmon, is looked for only where the plasmon lies under 5 eV.", "At 633 nm, by axis, ε is −1.2 + 19i across c and −11 + 20i along c. Depending on the polarisation, it reflects 54% across c and 66% along c, a contrast of 12 points.", "Between 0.5 and 5 eV, a small sphere of it in water absorbs with its most prominent peak at 3.32 eV, where its cross-section for each volume is 38 μm² per μm³ and ε is 0.14 + 6.9i for the polarisation that absorbs most. By 5 eV that cross-section has risen further, to 50. The sphere's plasmon needs ε₁ near −3.5 and a small ε₂.", "From 7.01 eV to 8 eV, the highest that is looked at, ε₁ is negative for one polarisation and positive for another, and that is the widest of several such stretches. But to count as hyperbolic it has to be larger in size than ε₂ in both, and no such range is 0.05 eV wide. Within that stretch it comes nearest at 7.76 eV, where ε is 0.49 + 4.3i across c and −1.9 + 3.7i along c."]}, "run_times": {"this_property": ["r²SCAN single point with independent-particle optics (20 atoms, 162 k-points, 321 bands, k·p interpolation between the k-points): 8.3 min on 4 vCPUs (Intel Xeon)."]}}